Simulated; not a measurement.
{"material": "amorphous Si₁O₁.₂₂N₀.₅₂ on Ga₂AsSb", "family": "amorphous insulators on silicon, germanium and other cubic channels", "design": {"channel": "Ga2AsSb", "host": "Si", "guest": null, "share": 0.3, "nitrogen": 0.3}, "what": "band alignment of amorphous Si₁O₁.₂₂N₀.₅₂ and Ga₂AsSb(001), as the mean of 10 stacks", "method": "A stack is periodic, with two abrupt interfaces on Ga₂AsSb(001), and has no native oxide, interlayer, hydrogen or fixed charge. Both of the channel's faces end in Ga. The insulator has just enough extra anions to take the electrons of the faces' cut bonds. The channel is an unstrained, ordered cell of eight atoms, and not a random alloy. The insulator was melted and quenched between the faces by the learned potential PET-MAD, with every mass set to 25 u, under restraints that keep the channel whole, its back bonds free of anions, the anions apart and the film unpolarised. Then r²SCAN relaxed it for up to about eight steps at one k-point, with the channel's inner planes held, and lined up the two sides by the potentials at their atoms. The insulator's edges are medians over 6 cells of the glass alone, which PET-MAD quenched and r²SCAN relaxed. They are from PBE0 with 1/ε∞ of exact exchange, in one snapshot of PET-MAD's zero-point and 300 K vibrations. The channel's edges are HSE06's at r²SCAN's lattice, with the valence edge raised as spin–orbit coupling raises r²SCAN's. The code is our DFT code, but for the channel's lattice and spin–orbit shift and the glass's ε∞, which are VASP's. The optical permittivity is from r²SCAN in VASP.", "check_against_measurements": {"summary": "This method failed its check, against internal photoemission from one group on 12 channels and photoemission from seven groups on silicon. Between channels, a change in the insulator's conduction edge over the channel's valence edge was 0.68 eV off (root mean square), where 0.5 was allowed and predicting no change gives 0.70. A change of insulator was 0.69 eV off for electrons, against 0.64, and 0.87 for holes, against 0.92. Without silica, both were about twice as far off as predicting no change. Against internal photoemission, the conduction edges of insulators other than silica lay 0.5 eV too low on silicon, on average, and 0.5 eV too high on germanium. Barriers for holes were 0.7 eV too high on average, and Al₂O₃'s and HfO₂'s on silicon 0.9 to 2.3 eV too high. Nine of the alloy channels weren't compared, SiGe among them. The channel's gap, which the barrier for electrons subtracts, is unchecked, as are the density, the permittivity and the bonds.", "properties": {}}, "caveats": ["The potential feels no long-range field, and it sets where the ions near the interface end up, and so the interface's dipole. Melting eight pairs again in r²SCAN moved their mean barriers by up to 0.7 eV, and the standard errors leave that out.", "A stack has a gap if r²SCAN gives it over 0.3 eV at its one k-point. The others are averaged in, and the mean is unsound if they are the majority.", "By our own rule, a cell is partly crystallised if its cations' strongest Bragg peak is over half a perfect crystal's. Glassy ones have 0.15 to 0.4 of it, and some lie between.", "The hybrid's gaps of these glasses can miss those of real films by about 2 eV either way. Silica's is 9.9 eV against a measured 8.9 (Afanas'ev and Stesmans, 2000)."], "percent_of_stacks_with_a_gap": 60.0, "channel_gap_ev": 0.405, "values": {"electron_barrier_ev": 3.509, "hole_barrier_ev": 2.662, "insulator_gap_ev": 6.575, "density_g_cm3": 2.412, "optical_permittivity": 2.592}, "standard_errors_of_sampling": {"electron_barrier_ev": 0.226, "hole_barrier_ev": 0.25, "insulator_gap_ev": 0.314, "density_g_cm3": 0.021, "optical_permittivity": 0.024}, "standard_deviation_between_stacks_ev": 0.542, "with_the_glass_edges_from": {"r2scan": {"electron_barrier_ev": 2.477, "hole_barrier_ev": 0.816}, "hse06": {"electron_barrier_ev": 2.751, "hole_barrier_ev": 1.477}, "dielectric_dependent_pbe0_at_rest": {"electron_barrier_ev": 3.573, "hole_barrier_ev": 2.644}}, "partly_crystallised_but_counted_with_the_rest": {"stacks": "0 of 10", "cells_of_the_glass": "0 of 6"}, "definitions": "The barrier for holes is the channel's valence edge less the insulator's, and that for electrons is the insulator's conduction edge less the channel's. By our own rule, the glass's valence edge passes over one filled level for every 20 anions, which in oxides usually puts it 0.2 to 0.7 eV under the highest, and with nitrogen can put it further. Its conduction edge passes over up to as many empty levels that are spread over fewer than ten atoms.", "run_times": ["r²SCAN and HSE06 on the channel's crystal in our DFT code (8 atoms): 91 s on 16 vCPUs (AMD EPYC).", "melt, quench and vibrations of the glass with PET-MAD, 6 runs (118 atoms): 2,823 to 2,901 s each on 4 vCPUs (AMD EPYC).", "r²SCAN relaxation of the glass in our DFT code, 6 runs (118 atoms): 81 to 374 s each on 16 vCPUs (AMD EPYC, Intel Xeon).", "levels of the glass in our DFT code, once with HSE06 and twice with dielectric-dependent PBE0, 6 runs (118 atoms): 159 to 203 s each on 16 vCPUs (AMD EPYC).", "melt and quench of the insulator on the channel with PET-MAD, 10 runs (268 atoms): 738 to 1,572 s each on 16 vCPUs (AMD EPYC, Intel Xeon).", "r²SCAN relaxation of the stack in our DFT code, 10 runs (268 atoms): 300 to 610 s each on 16 vCPUs (AMD EPYC, Intel Xeon)."]}